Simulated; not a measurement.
{"formula": "Cs2BiCuBr6", "space_group": "Fm-3m", "property": "spin–orbit splittings at the band edges", "method": {"name": "r²SCAN with spin–orbit coupling", "program": "dft", "known_error": "In our tests on 11 semiconductors with no atom heavier than tellurium, r²SCAN's split-off energies were typically 5% under the measured ones (in Carrier and Wei, arXiv:cond-mat/0403409), while its gaps are usually too narrow, and its spin splittings have had only one test against measurement (Sakano et al., arXiv:1205.3005)."}, "notes": ["The bands, and so the gap, were made self-consistent with spin–orbit coupling, with no atom moved.", "The crystal has an inversion, which with time reversal keeps every level twofold, so no band's spins are split.", "The remaining notes are on the crystal's structure and ground state.", "r²SCAN binds monovalent Cu in halides too weakly against divalent Cu and the metal, by 0.3 to 0.5 eV for each Cu atom in our tests against measurement. So it makes the real CuCl, CuBr and CuI unstable, and halides with less Cu too stable.", "r²SCAN+rVV10 puts Cu's and Ag's filled d levels too high, so such a compound's gap is typically 1 to 2 eV too narrow, and can close.", "With spin–orbit coupling a gap in r²SCAN+rVV10 is usually too narrow, so it needn't be nearer the real one than the gap without."], "values": {"r²SCAN_gap_without_the_coupling_eV": 0.86, "r²SCAN_gap_with_the_coupling_eV": 0.72, "valence_top_at": "X", "conduction_bottom_at": "L", "valence_spin_splitting_meV": 0, "valence_spin_splitting_coefficient_α_eV_Å": 0, "conduction_spin_splitting_meV": 0, "conduction_spin_splitting_coefficient_α_eV_Å": 0}, "structure": {"cell": {"a": 10.953}, "sites": [["Cs", "8c", 0.25, 0.25, 0.25], ["Bi", "4a", 0, 0, 0], ["Cu", "4b", 0.5, 0.5, 0.5], ["Br", "24e", 0.2609, 0, 0]], "relaxed_in": "r²SCAN+rVV10", "starting_structure": "a calculated one from the Alexandria database"}, "ground_state": {"method": "r²SCAN+rVV10", "program": "dft", "energy_above_hull_meV_per_atom": 12, "magnetic_order": "none"}, "notes_on_the_results": {"notes": ["Without the coupling, the conduction edge at L has three levels within 2.39 eV. With it, the second pair of levels there lies 2.22 eV higher than the first, and the third 3.11 eV higher. The closest fit to one threefold level has a split-off energy of 1.49 eV. That doesn't count as a value, since levels so far apart may be unrelated, and fit by chance.", "Without the coupling, the valence edge isn't a threefold level that lies clear of the other bands, so it gets no split-off energy."]}, "run_times": {"this_property": ["r²SCAN single point, 2 runs (10 atoms): 6 s (3×3×3 k-mesh) and 8 s (5×5×5 k-mesh) on 4 vCPUs (Intel Xeon).", "r²SCAN single point with band energies, 2 runs (10 atoms, 3×3×3 k-mesh): 9 s (bands at 6 k-points) and 13 s (bands at 22 k-points) on 4 vCPUs (Intel Xeon).", "r²SCAN+SOC single point with band energies (10 atoms, 3×3×3 k-mesh, with a search for the band edges over many further k-points): 4 s on 16 vCPUs (AMD EPYC).", "Together these used 3.5 vCPU-minutes."]}}